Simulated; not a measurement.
{"formula": "Zr2Al5Si", "space_group": "Pbam", "property": "relaxed structure and formation energy", "method": {"name": "r²SCAN", "program": "dft", "known_error": "On alloys and other crystals with few anions or none in our tests, it missed measured formation enthalpies by 0.05 eV per atom and volumes by 1.5% on average. Its competing phases and elements may have used any of our builds. Put on one zero, their energies agreed within 0.13 meV per atom in nine of ten, but about one magnetic run in fifty ended in another state."}, "notes": ["A learned potential took the relaxation's first steps, and DFT finished it. No distortion of lower symmetry was looked for, except any that an order of spins or orbitals brings, so the crystal may be unstable against one.", "The hull is built from a list of measured and predicted phases of these elements, in the same method. Most of those were relaxed by a learned potential and then loosely by DFT, which in a few left the potential's cell as it was.", "In our tests the cohesive energies of 22 transition metals missed by 0.4 eV per atom on average, and a compound carries its elements' errors in proportion.", "The states at the Fermi level are averaged over about 0.1 eV.", "A label such as Al1 counts that element's sites, in the structure's order.", "The formation energy is relative to ω-Zr (lower in r²SCAN than its usual form), fcc Al and diamond Si.", "Our list of phases has no other structure of this formula, so none was compared."], "values": {"formation_energy_eV_per_atom": -0.427, "energy_above_hull_meV_per_atom": 93, "cohesive_energy_eV_per_atom": 4.68, "band_gap_eV": 0.0, "states_at_fermi_level_per_eV_per_atom": 0.51, "unenhanced_sommerfeld_coefficient_mJ_per_K2_per_mol_of_atoms": 1.19, "density_g_per_cm3": 4.27, "volume_Å3_per_atom": 16.79, "magnetic_order": "none", "dimensions_of_bonding": 3, "is_polar": false, "nearest_neighbours_Å": {"Zr–Si": 2.78, "Al–Al": 2.83}, "neighbours": {"Zr": "2 Si at 2.78 Å and 10 Al at 2.88 to 2.92 Å [cuboctahedron]", "Al1": "6 Al (4 at 2.84 and 2 at 2.89 Å), 4 Zr at 2.89 Å and 2 Si at 2.90 Å [cuboctahedron]", "Al2": "6 Al (2 at 2.83, 2 at 2.84 and 2 at 2.85 Å), 4 Zr (2 at 2.88 and 2 at 2.92 Å) and 2 Si at 2.93 Å [cuboctahedron]", "Al3": "7 Al at 2.83 to 2.90 Å, 4 Zr (2 at 2.88 and 2 at 2.91 Å) and 1 Si at 2.90 Å [cuboctahedron]", "Si": "4 Zr at 2.78 Å and 8 Al (4 at 2.90 and 4 at 2.93 Å) [cuboctahedron]"}, "shortest_distances_of_other_pairs_Å": {"Zr–Zr": 3.85, "Si–Si": 4.0}, "lowest_mixture_of_other_formulas": [{"formula": "ZrAl3", "space_group": "I4/mmm", "share_of_atoms": 0.833, "formation_energy_eV_per_atom": -0.525, "structure_is_from": "the Materials Project"}, {"formula": "ZrSi2", "space_group": "Cmcm", "share_of_atoms": 0.125, "formation_energy_eV_per_atom": -0.658, "structure_is_from": "the Materials Project"}, {"formula": "Si", "share_of_atoms": 0.042}], "energy_above_that_mixture_meV_per_atom": 93}, "structure": {"cell": {"a": 5.8, "b": 11.584, "c": 3.997}, "sites": [["Zr", "4g", 0.2302, 0.3803, 0], ["Al", "2b", 0, 0, 0.5], ["Al", "4g", 0.2337, 0.1286, 0], ["Al", "4h", 0.0147, 0.7506, 0.5], ["Si", "2d", 0, 0.5, 0.5]], "relaxed_in": "r²SCAN", "before_relaxation": {"source": "a calculated one from the Alexandria database", "space_group": "Pbam", "cell": {"a": 5.773, "b": 11.531, "c": 4.089}, "sites": [["Zr", "4g", 0.2355, 0.3801, 0], ["Al", "2b", 0, 0, 0.5], ["Al", "4g", 0.2373, 0.1289, 0], ["Al", "4h", 0.0115, 0.75, 0.5], ["Si", "2d", 0, 0.5, 0.5]]}}, "notes_on_the_results": {"notes": ["No lower state came from starting with parallel or opposed spins."]}, "run_times": {"relaxation_and_ground_state": ["The learned potential PET-MAD, first guess at the structure, which DFT may not use (16 atoms): 18 s on 4 vCPUs (AMD EPYC).", "r²SCAN single point, 3 runs (16 atoms): from 9 s (144 k-points, light settings) to 14 s (32 k-points, spin-polarised) on 4 vCPUs (AMD EPYC), summing to 33 s.", "r²SCAN single point, 8 runs: from 6 s to 11 s (both of those: 16 atoms, 150 k-points, spin-polarised, light settings) on 16 vCPUs, summing to 65 s.", "r²SCAN relaxation, 2 runs (16 atoms): 13 s (324 k-points, 5 steps) and 15 s (140 k-points, 7 steps) on 16 vCPUs (AMD EPYC).", "r²SCAN single point with band energies (16 atoms, 180 k-points, bands at 153 k-points): 5 s on 16 vCPUs (AMD EPYC).", "Together these used 30 vCPU-minutes."]}}